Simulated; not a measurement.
{"formula": "AgMo6Te6", "space_group": "C2/m", "property": "surface energy and work function", "of": {"face": "(0 0 1)", "terminations": ["Ag, with Te at 0.81 Å beneath it as cut", "Te, with Te at 1.21 Å and Mo at 1.72 Å beneath it as cut"]}, "method": {"name": "r²SCAN+rVV10 on a slab", "program": "dft", "known_error": "In our r²SCAN tests, work functions were 0.2 eV too low on average and up to 0.7 (37 faces of 16 crystals), and five elements' mean surface energies within 21% of measurement; compounds' are untested."}, "notes": ["The surface stress is rough: in our test on one face of a metal, it went from 0.8 to 1.9 N/m with the mesh and the thickness.", "Layers, chains or molecules can stay where the learned potential left them, with forces under the limit, so the outer atoms' moves are unsure.", "The cut breaks 7.4 Ag–Te (2.88 to 3.08 Å) and 2.5 Ag–Mo (3.21 Å) bonds per nm², for the two new faces together.", "The slab's two sides differ, so its energy and stress are their means, and any pair of numbers is in the order of the terminations.", "The slab is bare and stoichiometric. A learned potential (PET-OMat) chose its cut and starting positions, from which r²SCAN+rVV10 relaxed it, with its middle held. A reconstruction may have been missed, and no other thickness was tried.", "The values leave out spin–orbit coupling."], "structure": {"cell": {"a": 17.676, "b": 4.57, "c": 9.269, "beta": 119.44}, "sites": [["Ag", "2a", 0, 0, 0], ["Mo", "4i", 0.1532, 0, 0.3784], ["Mo", "4i", 0.2841, 0, 0.6861], ["Mo", "4i", 0.3143, 0, 0.4341], ["Te", "4i", 0.1148, 0, 0.6389], ["Te", "4i", 0.1822, 0, 0.1006], ["Te", "4i", 0.46, 0, 0.7498]], "relaxed_in": "r²SCAN+rVV10", "starting_structure": "a measured one from the Crystallography Open Database", "slab": {"atoms": 26, "thickness_A": 16.1, "surface_cell": {"a": 4.57, "b": 9.13, "gamma": 104.5}}}, "values": {"mean_surface_energy_J_per_m2": 0.4, "work_function_eV": [3.91, 5.11], "mean_tensile_surface_stress_averaged_over_directions_N_per_m": 0.0, "outer_atoms_move_out_from_slab_middle_A": [{"Ag": -0.42}, {"Te": -0.05}]}, "ground_state": {"method": "r²SCAN+rVV10", "program": "dft", "energy_above_hull_meV_per_atom": 0, "magnetic_order": "none"}, "notes_on_the_results": {"notes": ["Another cut of this face gives 0.38 J/m²."]}, "run_times": {"this_property": ["The learned potential PET-OMat, first guess at the structure, which DFT may not use (13 atoms): 10 s on 4 vCPUs (AMD EPYC).", "The learned potential PET-OMat, screening and relaxations of candidate slabs, 3 runs (at most 112 atoms): from 60 s (1 face) to 4.7 min (17 faces) on 16 vCPUs (AMD EPYC), summing to 7.3 min.", "r²SCAN+rVV10 relaxation in a fixed cell, 4 runs (cell with vacuum): from 70 s (26 atoms, 32 k-points, 5 steps) to 2.1 min (39 atoms, 24 k-points, 6 steps) on 16 vCPUs (AMD EPYC), summing to 6.4 min.", "r²SCAN+rVV10 single point, 8 runs: from 49 s (26 atoms, 72 k-points, cell with vacuum) to 2.1 min (52 atoms, 36 k-points, cell with vacuum) on 16 vCPUs (AMD EPYC), summing to 10 min.", "Together these used 6.5 vCPU-hours.", "These runs were for 4 cuts of its faces together."]}}